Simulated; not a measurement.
{"title": "A matched pair for the selective deposition of Mo: MoO₂Cl₂, with SiMe₃(NMe₂) as the inhibitor, on H-covered Co and on HfO₂", "precursor": "MoO₂Cl₂ [dichlorodioxomolybdenum]", "inhibitor": "SiMe₃(NMe₂) [(dimethylamino)trimethylsilane]", "co-reactant": "H₂ [hydrogen]", "series": ["Selective deposition: MoO₂Cl₂ [dichlorodioxomolybdenum], after SiMe₃(NMe₂) [(dimethylamino)trimethylsilane], on two surfaces. The first is each member in turn, and the second is amorphous HfO₂ with 6.7 OH per nm²"], "method": "Plane-wave PAW DFT, on periodic slabs. Learned potentials quenched any glass and proposed the poses and paths, and r²SCAN+rVV10 refined the lowest, so it gives the structures, bond lengths and charges. The other functionals' energies are single points on those structures, with hybrids only where the slab has a gap. A lower pose or path may exist, and only a few sorts of first reaction were searched. On a layer those were up to three sorts at what is left of the surface, and one attack on the inhibitor.", "known_errors": "Such calculations failed our test of whether they predict a measured selectivity. A kinetic rule, which we fixed beforehand, turned their energies into a call of growth on one surface, on the other, or with no selectivity. It was right for 22 of 50 published cases (44%), where always saying “no selectivity” is right for 25. Of the 25 selective cases it got 6 and had 3 backwards, and it called 9 of the other 25 selective. Where all the functionals agreed it was right for 19 of 38. On 24 further cases it got 11, as does that same guess. This tests the slabs, the energies and that rule together, and says nothing of any one energy's accuracy. The simpler comparisons of rates that are given here weren't tested themselves, and neither they nor the methods' agreement should be read as a forecast of whether or where a film grows. Each surface is one small, ideal patch, which is taken to stay as it is. A rate is that of the most reactive site that was found, however scarce, so a face with few such sites can seem as reactive as one with many. Steps, grain boundaries, dirt, later reactions, the precursor's decomposition in the gas and the growth of nuclei are left out, so a ratio of first steps' rates isn't a film's selectivity. This method's transition states missed our check against measurements: r²SCAN+rVV10 put 18 of 19, mostly of small molecules on silicon and metals, lower against the gas than experiments do, and was off by 0.38 eV on average (76% of their mean size, or 3.7 decades in a rate at 250 °C), and rev-vdW-DF2 by 0.30 eV (59%). A second check judged r²SCAN+rVV10's mean errors by pass marks that we fixed beforehand. Its measurements are mostly of small molecules, and its desorptions mostly of weakly bound ones, near 200 K. The 55 free-energy barriers to desorption from metals were 22% off, mostly too high, which passes, but is no better than guessing one value for all (rev-vdW-DF2 was 30% off, mostly too low, and misses). Without Au and Ag r²SCAN+rVV10's error is 32%, which would miss. The 31 on bare oxides and graphite were 18% off, which passes (rev-vdW-DF2 was 29% off, and misses). The 20 prefactors of desorption were 1.5 decades off, mostly too high, which only just passes, but is no better than guessing one value for all. The 16 free-energy barriers to a first reaction on metals were 26% off, mostly too low, which misses (rev-vdW-DF2 was 26% off, mostly too low, and misses). The 14 free-energy barriers to a layer's decomposition on metals were 51% off, mostly too high, which misses, and is no better than guessing one value for all (rev-vdW-DF2 was 50% off, and misses). The worst was four times too high, in a perfect layer that left its fragments no free site, and 3 more layers gave no value. The 10 chances that a precursor reacts at a collision were 4.2 decades off, too high in 8, which misses, and is no better than guessing one value for all (rev-vdW-DF2 was 4.0 decades off, too high in 8, and misses). About half of those references are our estimates from the dose that saturates a face, whereas the calculation is for its best site. The 12 chances that H₂ or CH₄ reacts at a collision with a metal were 1.6 decades off, too high in 12, which passes (rev-vdW-DF2 was 1.0 decades off, too high in 10, and passes). The 43 full layers' densities were 27% off, which misses. On metals the outcome was right for 42 of 43 molecules that react on heating, and 18 of 27 that leave whole, which misses. Another 5 of its slowest cases hadn't ended. No rate was checked for a precursor of Mo, Ru or Hf, on a native oxide, or for any precursor on a layer.", "definitions": "Energies are electronic ones, in eV, with no zero-point term. A binding energy, a top and a reaction energy count from the surface and the molecule apart, and are negative where they lie lower. A reaction's top is its highest saddle, or what stands in for one, and its products may lie higher still. Its barrier is that top above the whole molecule's bound state, as it's given. No barrier was searched between that state and the gas or a path's start, so the desorption barrier is taken as the binding's size. A reaction's values are those of the site where its path was followed, and its product may lie lower at another. A table of the fastest reaction's rates takes each method's own fastest at each temperature. But on a layer each reaction's way in from the gas was followed too, and gives the top where it's the harder step. A layer's loss counts from the intact layer, with any co-reactant apart. It's that of one of the better-held molecules, so a weaker one may go sooner, and the last ones later. A method that has no value for it is given r²SCAN+rVV10's in the fates. Those and the uptakes are a freshly dosed layer's, before any co-reactant. A star marks what is bound to the surface, and ·H a molecule or ligand that has taken up a hydrogen.", "rates": {"about": "Rates are by transition-state theory, from each named method's energies on r²SCAN+rVV10's structures, with a value for each temperature. The spread is the range of the methods' logarithms. rev-vdW-DF2 and optB88-vdW are close kin, so their agreement shows little. Gases are ideal, with their translation, rigid rotation, symmetry number and spin. Calculated vibrations are r²SCAN+rVV10's harmonic ones, of the whole molecule and of the surface's light atoms that it engages. A small imaginary one counts as real, and any under 50 cm⁻¹ is raised to that. Vibrations from the clean face are r²SCAN+rVV10's harmonic ones for the same sort of state without the inhibitor, so they leave out any entropy that crowding takes. Estimated vibrations come from a rule of ours, which turns a gas's rigid motions into soft vibrations and is fitted to calculated ones, so their prefactors are only typical ones. On 919 calculated states, most of them outside that fit, it misses the free energy's thermal part by 12% on average (about 13-fold in a rate at 280 °C), and by far more with bulky ligands, so it's shifted to match a like calculated state where there is one. Every site is taken to cover 0.2 nm², to match the calculated one, to ignore its neighbours and to trap each molecule that strikes it while it's empty. Desorption follows from that by detailed balance. “At once” marks a constant over kT/h, about 10¹³ s⁻¹, where this theory fails and no spread is given. A reaction's rate is how fast an unreacted site is converted for good, if that were its only reaction. A product can fall back until its by-product leaves, or until a further step uses it up, which is assumed to take a second. Only the time that a site spends unreacted is counted, so a rate can exceed that step's. A layer's group that leaves as a molecule counts as lost only once it's in the gas. An H atom that splits off an arriving molecule on a metal is assumed not to return. The rate includes the wait for a molecule, so it can't exceed the collisions, and methods that all reach that limit may still differ on the barrier. Tunnelling, other conformers and a weakly bound molecule's free gliding are left out, so the spread isn't the whole error. These are single steps on an ideal face, and not rates of growth.", "celsius": [250, 400, 550], "pressures_Pa": {"precursor": 10, "inhibitor": 100, "co-reactant": 100}}, "surfaces": {"H-covered Co": {"is": "Co(0001), with a full layer of H in fcc hollows", "work_function_eV": {"r²SCAN+rVV10": 4.83}}, "HfO₂": {"is": "amorphous HfO₂ with 6.7 OH per nm²", "note": "This is one patch of 1.2 nm² of one glass, whose sites differ from each other and from other patches'.", "slab's_band_edges_from_the_vacuum_eV": {"r²SCAN+rVV10": {"highest_filled": -5.69, "lowest_empty": -1.4}, "HSE06-D3(BJ)": {"highest_filled": -6.39, "lowest_empty": -1.07}}}}, "precursor_on_the_clean_surfaces": {"H-covered Co": {"cell": "0.84 nm², 80 atoms before the gas, 3×3 k-points and 540 eV", "doubts": ["A ligand's leaving with one of the face's H wasn't among the sorts that were searched, and its top might be lower."], "whole_molecule": {"held_by": "no bond or hydrogen bond, going by distances", "shortest_distances_Å": {"its O to the face's Co": 3.32}, "bader_charge_of_the_bound_molecule_e": -0.06, "binding_energy_eV": {"r²SCAN+rVV10": -0.46, "rev-vdW-DF2": -0.37, "optB88-vdW": -0.51, "spread": "0.14 eV (30%)"}, "vibrations": "calculated", "desorption": {"log10_rate_constant_per_second": {"r²SCAN+rVV10": [12.8, "at once", "at once"], "rev-vdW-DF2": ["at once", "at once", "at once"], "optB88-vdW": [12.4, "at once", "at once"]}}}, "fastest_reaction_by_r²SCAN+rVV10_at_400_C": {"equation": "MoO₂Cl₂ → MoO₂Cl* + Cl*", "doubts": ["Some of these results are doubtful; see the notes after them."], "sort": "scission of its Mo–Cl bond", "lengths_at_its_top_Å": {"Mo–Cl, parting": 3.66}, "bader_charge_of_the_gas's_atoms_at_its_end_e": -0.26, "barrier_eV": {"r²SCAN+rVV10": 1.26, "rev-vdW-DF2": 1.47, "optB88-vdW": 1.51, "spread": "0.25 eV (20%)"}, "reaction_energy_eV": {"r²SCAN+rVV10": 0.76, "rev-vdW-DF2": 0.96, "optB88-vdW": 0.85, "spread": "0.20 eV (26%)"}, "vibrations": "calculated and estimated", "log10_prefactor_per_second_at_400_C": 13.1, "notes_on_the_results": {"doubts": ["By r²SCAN+rVV10 at 400 °C its product mostly falls back, so its rate rests on the assumed further step, and would be higher if that is quicker, as when its parts move apart on the metal or one of them desorbs.", "Its top has no imaginary vibration among the atoms that were moved, so it's very flat, or needs more of the face to move."]}}, "log10_rate_of_the_fastest_reaction_per_site_per_second": {"r²SCAN+rVV10": [-20.4, -18.6, -17.4], "rev-vdW-DF2": [-22.4, -20.1, -18.6], "optB88-vdW": [-21.3, -19.3, -17.9], "spread": [2.0, 1.5, 1.2]}, "other_reactions": [{"equation": "MoO₂Cl₂ → MoOCl₂* + O*", "doubts": ["Some of these results are doubtful; see the notes after them."], "r²SCAN+rVV10": {"reaction_energy_eV": 1.74}, "notes_on_the_results": {"doubts": ["Its top is a constrained structure, and no saddle.", "At 400 °C its product mostly falls back."]}}]}, "HfO₂": {"cell": "1.19 nm², 105 atoms before the gas, 1×1 k-points and 540 eV", "doubts": ["Some of these results are doubtful; see the notes after them."], "whole_molecule": {"held_by": "2 bonds between its Mo and the face's O, 1 bond between its O and the face's Hf, 1 hydrogen bond between its Cl and the face's H and 1 hydrogen bond between its O and the face's H", "shortest_distances_Å": {"its Mo to the face's O": 2.07, "its O to the face's Hf": 2.21, "its Cl to the face's H": 2.14}, "its_most_stretched_bond": "Mo–Cl, by 9%", "bader_charge_of_the_bound_molecule_e": -0.22, "binding_energy_eV": {"r²SCAN+rVV10": -1.92, "rev-vdW-DF2": -1.5, "optB88-vdW": -1.7, "HSE06-D3(BJ)": -1.88, "ωB97M-V": -1.86, "spread": "0.42 eV (22%)"}, "vibrations": "calculated", "desorption": {"log10_prefactor_per_second_at_400_C": 18.1, "log10_rate_constant_per_second": {"r²SCAN+rVV10": [0.8, 4.7, 7.1], "rev-vdW-DF2": [4.8, 7.8, 9.7], "optB88-vdW": [3.0, 6.4, 8.5], "HSE06-D3(BJ)": [1.3, 5.0, 7.4], "ωB97M-V": [1.4, 5.1, 7.5], "spread": [4.0, 3.1, 2.6]}}}, "fastest_reaction_by_r²SCAN+rVV10_at_400_C": {"equation": "O–H* + MoO₂Cl₂ → O–MoO₂Cl* + HCl", "doubts": ["Some of these results are doubtful; see the notes after them."], "sort": "exchange of its Cl with the face's O–H", "lengths_at_its_top_Å": {"O–H, parting": 1.37, "H–Cl, forming": 1.44, "Mo–O, forming": 1.89}, "barrier_eV": {"r²SCAN+rVV10": 0.59, "rev-vdW-DF2": 0.48, "optB88-vdW": 0.54, "HSE06-D3(BJ)": 0.46, "ωB97M-V": 0.71, "spread": "0.25 eV (42%)"}, "reaction_energy_with_the_by_product_in_the_gas_eV": {"r²SCAN+rVV10": -1.02, "rev-vdW-DF2": -0.77, "optB88-vdW": -0.89, "HSE06-D3(BJ)": -1.1, "ωB97M-V": -1.01, "spread": "0.33 eV (32%)"}, "the_same_with_the_product_settled_to_a_lower_form_which_the_rates_do_not_use_eV": {"r²SCAN+rVV10": -1.22, "rev-vdW-DF2": -0.93, "optB88-vdW": -1.05, "HSE06-D3(BJ)": -1.31, "ωB97M-V": -1.21, "spread": "0.38 eV (31%)"}, "desorption_barrier_of_the_by_product_eV": {"r²SCAN+rVV10": 0.36, "rev-vdW-DF2": 0.33, "optB88-vdW": 0.36, "HSE06-D3(BJ)": 0.38, "ωB97M-V": 0.28, "spread": "0.10 eV (28%)"}, "vibrations": "calculated", "log10_prefactor_per_second_at_400_C": 12.4, "notes_on_the_results": {"doubts": ["An approximate top stands in for its transition state, so its rate is rough.", "Its top is a saddle that a separate search of ours found, and wasn't converged again here."]}}, "log10_rate_of_the_fastest_reaction_per_site_per_second": {"r²SCAN+rVV10": [4.2, 4.2, 4.1], "rev-vdW-DF2": [4.2, 4.2, 4.0], "optB88-vdW": [4.2, 4.2, 4.1], "HSE06-D3(BJ)": [4.2, 4.2, 4.1], "ωB97M-V": [4.2, 4.2, 4.1], "spread": [0.0, 0.0, 0.1]}, "other_reactions": [{"equation": "MoO₂Cl₂ → MoO₂Cl* + Cl*", "doubts": ["Some of these results are doubtful; see the notes after them."], "r²SCAN+rVV10": {"reaction_energy_eV": -1.87}, "notes_on_the_results": {"doubts": ["At 400 °C its product mostly falls back.", "One of its bonds parts where no saddle was located, so its saddle is that of another stage.", "Its saddle is very loose, or another motion's."]}}, {"equation": "O–H* + MoO₂Cl₂ → O–MoOCl₂(OH)*", "doubts": ["Some of these results are doubtful; see the notes after them."], "r²SCAN+rVV10": {"reaction_energy_eV": -1.96}, "notes_on_the_results": {"doubts": ["At 400 °C its product mostly falls back.", "Its reaction energy is that of a lower form of the product, to which no way was calculated."]}}], "notes_on_the_results": {"doubts": ["D3's coefficients for Mo switch near these structures, by a step of about 0.09 eV for each such atom, so HSE06-D3(BJ)'s values are less sure."]}}}, "inhibitor_on_the_clean_surfaces": {"H-covered Co": {"cell": "0.84 nm², 80 atoms before the gas, 3×3 k-points and 510 eV", "doubts": ["A ligand's leaving with one of the face's H wasn't among the sorts that were searched, and its top might be lower."], "whole_molecule": {"held_by": "no bond or hydrogen bond, going by distances", "shortest_distances_Å": {"its H to the face's Co": 2.96}, "bader_charge_of_the_bound_molecule_e": 0.02, "binding_energy_eV": {"r²SCAN+rVV10": -0.64, "rev-vdW-DF2": -0.58, "optB88-vdW": -0.76, "spread": "0.18 eV (28%)"}, "vibrations": "calculated", "desorption": {"log10_prefactor_per_second_at_400_C": 16.4, "log10_rate_constant_per_second": {"r²SCAN+rVV10": [11.5, 12.6, "at once"], "rev-vdW-DF2": [12.0, 13.1, "at once"], "optB88-vdW": [10.3, 11.7, 12.5], "spread": [1.7, 1.4, null]}}}, "fastest_reaction_by_r²SCAN+rVV10_at_400_C": {"equation": "SiMe₃(NMe₂) → C₅H₁₄NSi* + H*, by C–H scission", "doubts": ["Some of these results are doubtful; see the notes after them."], "sort": "scission of one of its C–H bonds", "lengths_at_its_top_Å": {"C–H, parting": 1.88}, "bader_charge_of_the_gas's_atoms_at_its_end_e": 0.13, "barrier_eV": {"r²SCAN+rVV10": 1.98, "rev-vdW-DF2": 1.87, "optB88-vdW": 1.96, "spread": "0.11 eV (6%)"}, "top_eV": {"r²SCAN+rVV10": 1.34, "rev-vdW-DF2": 1.29, "optB88-vdW": 1.19, "spread": "0.15 eV (11%)"}, "reaction_energy_eV": {"r²SCAN+rVV10": 1.06, "rev-vdW-DF2": 1.0, "optB88-vdW": 0.89, "spread": "0.17 eV (16%)"}, "vibrations": "calculated", "log10_prefactor_per_second_at_400_C": 12.8, "notes_on_the_results": {"doubts": ["By r²SCAN+rVV10 at 400 °C its H could return within a second, so its rate holds only if that H is carried off.", "Its reaction energy is that of a lower form of the product, to which no way was calculated."]}}, "log10_rate_of_the_fastest_reaction_per_site_per_second": {"r²SCAN+rVV10": [-11.9, -9.0, -7.1], "rev-vdW-DF2": [-11.4, -8.6, -6.8], "optB88-vdW": [-10.5, -7.9, -6.2], "spread": [1.4, 1.1, 0.9]}, "other_reactions": [{"equation": "SiMe₃(NMe₂) → SiMe₃* + NMe₂*, with further changes of bonds", "doubts": ["Some of these results are doubtful; see the notes after them."], "r²SCAN+rVV10": {"top_eV": 1.78, "reaction_energy_eV": 1.11}, "notes_on_the_results": {"doubts": ["At 400 °C its product mostly falls back.", "Bonds other than its own changed too, and the energies include that.", "Its product is a neutral SiC₃H₁₀ with no bond to the face, which could desorb. That wasn't calculated, so its rate isn't that of anything's staying, and leaves out any escape before that product falls back."]}}]}, "HfO₂": {"cell": "1.19 nm², 105 atoms before the gas, 1×1 k-points and 540 eV", "whole_molecule": {"held_by": "1 bond between its N and the face's Hf", "shortest_distances_Å": {"its N to the face's Hf": 2.73}, "its_most_stretched_bond": "Si–N, by 4%", "bader_charge_of_the_bound_molecule_e": 0.02, "binding_energy_eV": {"r²SCAN+rVV10": -1.17, "rev-vdW-DF2": -0.89, "optB88-vdW": -1.18, "HSE06-D3(BJ)": -1.27, "ωB97M-V": -1.31, "spread": "0.42 eV (36%)"}, "vibrations": "calculated", "desorption": {"log10_prefactor_per_second_at_400_C": 19.1, "log10_rate_constant_per_second": {"r²SCAN+rVV10": [9.3, 11.5, 12.9], "rev-vdW-DF2": [12.1, "at once", "at once"], "optB88-vdW": [9.3, 11.5, 12.8], "HSE06-D3(BJ)": [8.4, 10.8, 12.3], "ωB97M-V": [8.0, 10.5, 12.0], "spread": [4.1, null, null]}}}, "fastest_reaction_by_r²SCAN+rVV10_at_400_C": {"equation": "O–H* + SiMe₃(NMe₂) → O–SiMe₃* + HNMe₂", "sort": "exchange of its NMe₂ with the face's O–H", "lengths_at_its_top_Å": {"O–H, parting": 1.67, "H–N, forming": 1.04, "Si–O, forming": 1.85}, "barrier_eV": {"r²SCAN+rVV10": 0.76, "rev-vdW-DF2": 0.59, "optB88-vdW": 0.73, "HSE06-D3(BJ)": 0.84, "ωB97M-V": 0.98, "spread": "0.39 eV (51%)"}, "top_eV": {"r²SCAN+rVV10": -0.41, "rev-vdW-DF2": -0.29, "optB88-vdW": -0.45, "HSE06-D3(BJ)": -0.43, "ωB97M-V": -0.33, "spread": "0.16 eV (39%)"}, "reaction_energy_with_the_by_product_in_the_gas_eV": {"r²SCAN+rVV10": -0.96, "rev-vdW-DF2": -0.85, "optB88-vdW": -0.94, "HSE06-D3(BJ)": -1.02, "ωB97M-V": -0.95, "spread": "0.17 eV (18%)"}, "desorption_barrier_of_the_by_product_eV": {"r²SCAN+rVV10": 0.95, "rev-vdW-DF2": 0.84, "optB88-vdW": 1.01, "HSE06-D3(BJ)": 0.97, "ωB97M-V": 0.93, "spread": "0.17 eV (18%)"}, "vibrations": "calculated", "log10_prefactor_per_second_at_400_C": 11.7}, "log10_rate_of_the_fastest_reaction_per_site_per_second": {"r²SCAN+rVV10": [0.4, -0.3, -0.6], "rev-vdW-DF2": [-0.8, -1.1, -1.4], "optB88-vdW": [0.7, 0.0, -0.4], "HSE06-D3(BJ)": [0.5, -0.1, -0.5], "ωB97M-V": [-0.4, -0.9, -1.1], "spread": [1.5, 1.1, 1.0]}, "other_reactions": [{"equation": "SiMe₃(NMe₂) → SiMe₃* + NMe₂*, with further changes of bonds", "doubts": ["Some of these results are doubtful; see the notes after them."], "r²SCAN+rVV10": {"top_eV": 0.26, "reaction_energy_eV": -1.41}, "notes_on_the_results": {"doubts": ["Bonds other than its own changed too, and the energies include that.", "Its reaction energy is that of a lower form of the product, to which no way was calculated."]}}]}}, "inhibitor_layers": {"H-covered Co": {"no_layer": "No layer was built, since by r²SCAN+rVV10 the whole molecule leaves within a second even at 100 °C, and no reaction that was found would leave a lasting product within an hour at 1 kPa and up to 400 °C."}, "HfO₂": {"height_Å": 3.5, "bonds_to_the_face": {"Si–O": {"for_each_molecule": 1.0, "mean_Å": 1.66}}, "share_of_the_face_hidden_from_above": 0.76, "widest_opening_from_above_Å": 3.5, "widest_opening_with_one_missing_Å": 5.1, "face's_protons_left_in_the_cell": {"O–H": 5}, "energy_of_adding_the_first_eV": {"r²SCAN+rVV10": -1.02, "rev-vdW-DF2": -0.89, "optB88-vdW": -1.01, "HSE06-D3(BJ)": -1.08, "ωB97M-V": -1.03, "spread": "0.19 eV (19%)"}, "loss_by_heat": {"equation": "C₃H₉OSi* + H* → C₃H₁₀OSi", "top_eV": {"r²SCAN+rVV10": 0.8, "rev-vdW-DF2": 0.73, "optB88-vdW": 0.74, "HSE06-D3(BJ)": 0.8, "ωB97M-V": 0.88, "spread": "0.15 eV (19%)"}, "note": "In r²SCAN+rVV10 its top is crossed far faster than this, and the rate is set by the escape of what leaves.", "reaction_energy_with_the_by_product_adsorbed_eV": {"r²SCAN+rVV10": 0.79, "rev-vdW-DF2": 0.72, "optB88-vdW": 0.72, "HSE06-D3(BJ)": 0.78, "ωB97M-V": 0.82, "spread": "0.10 eV (13%)"}, "reaction_energy_with_the_by_product_in_the_gas_eV": {"r²SCAN+rVV10": 2.28, "rev-vdW-DF2": 2.02, "optB88-vdW": 2.25, "HSE06-D3(BJ)": 2.31, "ωB97M-V": 2.36, "spread": "0.34 eV (15%)"}, "vibrations": "calculated", "log10_rate_per_molecule_per_second": {"r²SCAN+rVV10": [-2.8, 1.8, 4.7], "rev-vdW-DF2": [-0.3, 3.8, 6.3], "optB88-vdW": [2.0, 4.9], "HSE06-D3(BJ)": [-3.1, 1.6, 4.5], "ωB97M-V": [-3.6, 1.2, 4.2]}}, "loss_by_H₂": {"equation": "C₃H₉OSi* + H₂ → C₃H₁₀OSi + H*", "top_eV": {"r²SCAN+rVV10": 1.52, "rev-vdW-DF2": 1.53, "optB88-vdW": 1.58, "HSE06-D3(BJ)": 1.52, "ωB97M-V": 1.61, "spread": "0.09 eV (6%)"}, "reaction_energy_with_the_by_product_in_the_gas_eV": {"r²SCAN+rVV10": 2.01, "rev-vdW-DF2": 1.93, "optB88-vdW": 2.15, "HSE06-D3(BJ)": 1.98, "ωB97M-V": 1.98, "spread": "0.22 eV (11%)"}, "vibrations": "calculated", "log10_rate_per_molecule_per_second": {"r²SCAN+rVV10": [-12.2, -8.9, -6.7], "rev-vdW-DF2": [-12.3, -8.9, -6.8], "optB88-vdW": [-12.9, -9.3, -7.1], "HSE06-D3(BJ)": [-12.2, -8.8, -6.7], "ωB97M-V": [-13.1, -9.6, -7.3], "spread": [0.9, 0.8, 0.6]}}}}, "precursor_on_a_full_layer": {"HfO₂": {"note": "These take the layer as given, though r²SCAN+rVV10 doesn't show it to stay at 400 or 550 °C.", "cell": "1.19 nm², with 141 atoms in the slab and its layer, 1×1 k-points and a cutoff of 540 eV", "not_searched": ["The clean face's reaction O–H* + MoO₂Cl₂ → O–MoOCl₂(OH)* wasn't searched here."], "whole_molecule": {"held_by": "bonding of its Mo to the face's O and hydrogen bonding of its O to the face's H", "shortest_distances_Å": {"its O to the face's H": 1.75, "its Mo to the face's O": 2.07}, "height_of_its_Mo_above_the_undisturbed_layer's_highest_heavy_atom_Å": -3.2, "bader_charge_of_the_bound_molecule_e": -0.25, "binding_energy_eV": {"r²SCAN+rVV10": -1.19, "rev-vdW-DF2": -0.83, "optB88-vdW": -1.09, "HSE06-D3(BJ)": -1.43, "spread": "0.60 eV (50%)"}, "vibrations": "estimated", "desorption": {"log10_prefactor_per_second_at_400_C": 17.8, "log10_rate_constant_per_second": {"r²SCAN+rVV10": [6.8, 9.2, 10.8], "rev-vdW-DF2": [10.3, 12.0, 13.0], "optB88-vdW": [7.7, 10.0, 11.4], "HSE06-D3(BJ)": [4.5, 7.5, 9.4], "spread": [5.8, 4.5, 3.6]}}}, "fastest_reaction_by_r²SCAN+rVV10_at_400_C": {"equation": "O–H* + MoO₂Cl₂ → O–MoO₂Cl* + HCl", "doubts": ["Some of these results are doubtful; see the notes after them."], "sort": "exchange of its Cl with the face's O–H", "lengths_at_its_top_Å": {"O–H, parting": 2.22, "H–Cl, forming": 1.3, "Mo–O, forming": 1.89}, "barrier_eV": {"r²SCAN+rVV10": 0.88, "rev-vdW-DF2": 0.82, "optB88-vdW": 0.8, "HSE06-D3(BJ)": 0.85, "spread": "0.08 eV (9%)"}, "top_eV": {"r²SCAN+rVV10": -0.32, "rev-vdW-DF2": -0.01, "optB88-vdW": -0.29, "HSE06-D3(BJ)": -0.58, "spread": "0.57 eV (178%)"}, "reaction_energy_with_the_by_product_in_the_gas_eV": {"r²SCAN+rVV10": -0.33, "rev-vdW-DF2": -0.16, "optB88-vdW": -0.36, "HSE06-D3(BJ)": -0.64, "spread": "0.48 eV (145%)"}, "vibrations": "calculated and from the clean face and estimated", "log10_prefactor_per_second_at_400_C": 13.2, "notes_on_the_results": {"doubts": ["Its saddle wasn't followed down to the reactants and the products.", "In the learned potential its products didn't keep the equation's bonds while they lay together on the surface, so only their energy apart is given.", "Other bonds changed too, or an inhibitor was pushed up, and the energies include that."]}}, "log10_rate_of_the_fastest_reaction_per_site_per_second": {"r²SCAN+rVV10": [2.2, 1.5, 1.2], "rev-vdW-DF2": [-0.8, -0.8, -0.7], "optB88-vdW": [1.9, 1.3, 1.0], "HSE06-D3(BJ)": [4.0, 3.4, 2.7], "spread": [4.8, 4.2, 3.4]}, "other_reactions": [{"equation": "MoO₂Cl₂ → MoO₂Cl* + Cl*", "doubts": ["Some of these results are doubtful; see the notes after them."], "r²SCAN+rVV10": {"top_eV": 0.03}, "notes_on_the_results": {"doubts": ["At 400 °C its product mostly falls back.", "Other bonds changed too, or an inhibitor was pushed up, and the energies include that."]}}, {"equation": "O–[C₃H₉Si]* + MoO₂Cl₂ → O–MoOCl₂(O[C₃H₉Si])*, where the inhibitor's group is in square brackets", "doubts": ["Some of these results are doubtful; see the notes after them."], "r²SCAN+rVV10": {"top_eV": 0.26}, "notes_on_the_results": {"doubts": ["At 400 °C its product mostly falls back.", "Its saddle wasn't followed down to the reactants and the products."]}}]}}, "precursor_on_a_layer_with_one_molecule_missing": {"HfO₂": {"note": "These take the layer as given, though r²SCAN+rVV10 doesn't show it to stay at 400 or 550 °C.", "cell": "1.19 nm², with 129 atoms in the slab and its layer, 1×1 k-points and a cutoff of 540 eV", "doubts": ["Some of these results are doubtful; see the notes after them."], "not_searched": ["The clean face's reaction O–H* + MoO₂Cl₂ → O–MoOCl₂(OH)* wasn't searched here."], "whole_molecule": {"held_by": "bonding of its Mo to the face's O, bonding of its O to the face's Hf and hydrogen bonding of its Cl to the face's H", "shortest_distances_Å": {"its Mo to the face's O": 2.08, "its O to the face's Hf": 2.37}, "height_of_its_Mo_above_the_undisturbed_layer's_highest_heavy_atom_Å": -3.4, "bader_charge_of_the_bound_molecule_e": -0.22, "binding_energy_eV": {"r²SCAN+rVV10": -1.61, "rev-vdW-DF2": -1.21, "optB88-vdW": -1.47, "HSE06-D3(BJ)": -1.74, "spread": "0.53 eV (33%)"}, "vibrations": "estimated", "desorption": {"log10_prefactor_per_second_at_400_C": 18.7, "log10_rate_constant_per_second": {"r²SCAN+rVV10": [3.4, 6.8, 9.0], "rev-vdW-DF2": [7.2, 9.8, 11.4], "optB88-vdW": [4.7, 7.8, 9.8], "HSE06-D3(BJ)": [2.1, 5.8, 8.1], "spread": [5.1, 4.0, 3.3]}}}, "fastest_reaction_by_r²SCAN+rVV10_at_400_C": {"equation": "O–H* + MoO₂Cl₂ → O–MoO₂Cl* + HCl", "sort": "exchange of its Cl with the face's O–H", "lengths_at_its_top_Å": {"O–H, parting": 1.11, "H–Cl, forming": 1.7, "Mo–O, forming": 1.92}, "barrier_eV": {"r²SCAN+rVV10": 0.75, "rev-vdW-DF2": 0.68, "optB88-vdW": 0.69, "HSE06-D3(BJ)": 0.73, "spread": "0.07 eV (9%)"}, "top_eV": {"r²SCAN+rVV10": -0.85, "rev-vdW-DF2": -0.54, "optB88-vdW": -0.78, "HSE06-D3(BJ)": -1.02, "spread": "0.48 eV (56%)"}, "reaction_energy_with_the_by_product_in_the_gas_eV": {"r²SCAN+rVV10": -0.74, "rev-vdW-DF2": -0.57, "optB88-vdW": -0.72, "HSE06-D3(BJ)": -0.94, "spread": "0.37 eV (50%)"}, "desorption_barrier_of_the_by_product_eV": {"r²SCAN+rVV10": 0.41, "rev-vdW-DF2": 0.37, "optB88-vdW": 0.47, "HSE06-D3(BJ)": 0.44, "spread": "0.10 eV (24%)"}, "vibrations": "calculated and from the clean face and estimated", "log10_prefactor_per_second_at_400_C": 13.2}, "log10_rate_of_the_fastest_reaction_per_site_per_second": {"r²SCAN+rVV10": [4.2, 4.1, 3.6], "rev-vdW-DF2": [3.6, 2.5, 1.8], "optB88-vdW": [4.2, 3.9, 3.2], "HSE06-D3(BJ)": [4.2, 4.2, 4.0], "spread": [0.6, 1.7, 2.2]}, "other_reactions": [{"equation": "MoO₂Cl₂ → MoO₂Cl* + Cl*", "doubts": ["Some of these results are doubtful; see the notes after them."], "notes_on_the_results": {"doubts": ["Its top is a constrained structure, and no saddle.", "At 400 °C its product mostly falls back.", "No top was located before its product, and none is given. A constrained structure beyond that product stands in for one in its rates, which would be about the same without it.", "Other bonds changed too, or an inhibitor was pushed up, and the energies include that."]}}, {"equation": "O–[C₃H₉Si]* + MoO₂Cl₂ → O–MoOCl₂(O[C₃H₉Si])*, where the inhibitor's group is in square brackets", "r²SCAN+rVV10": {"top_eV": 0.53, "reaction_energy_eV": -1.46}}], "notes_on_the_results": {"doubts": ["D3's coefficients for Mo switch near these structures, by a step of about 0.12 eV for each such atom, so HSE06-D3(BJ)'s values are less sure."]}}}, "comparison": {"about": "These are calculated steps on ideal slabs, and no forecast of whether or where a film grows, even where the methods agree. A rule that we built on such steps called 22 of 50 published cases of selective deposition rightly (44%), where always saying “no selectivity” gets 25. What follows comes from the same states as the rates above. The precursor's uptake is how often an empty site gains it for at least a second. Where the bound molecule stays that long, every collision is assumed to count, less any that a calculated saddle before that state turns back. Otherwise it's the collisions times the chance of its likeliest reaction that leaves its central atom there. It has a range where a product can fall back or carry that atom off, or where the whole molecule, if it ignored its neighbours, would fill most sites but leaves within a second, as the further step that uses that state up takes a second or no time. Where r²SCAN+rVV10 has a by-product leave within that second, its calculated exit is the further step, and gives no range. By our own criterion the inhibitor stays where a lone molecule takes the layer's form within 100 s at 100 Pa, and then can't return to the gas within a second. A form that loses an H to a metal, or an acidic one to a bare metallic nitride's N or a metal's adsorbed O (whose hop to the metal is assumed), stays instead unless it's over 0.2 eV uphill in free energy, with that H adsorbed or gone as H₂ at 0.1 Pa, and always where we lack the H's energy. The layer is then taken to be complete, unless heat removes one of its molecules, or takes one over the top of a scission on a metal (other than a β hydrogen's), within a second, which may only thin it, and the precursor then has no rate. Nor has it where a form that wouldn't last crosses such a top, or loses one of two fragments other than H, sooner than it returns to the gas. Otherwise, where no form stays the surface is taken to be clean, though a few molecules may still break there, and where only another form does, whose layer wasn't calculated, the precursor has no rate. A layer is full by our own cut-off on what a further molecule gains, and a missing molecule's site is as it was before the inhibitor came. Further bonds, cross-links and reactions of a molecule's leftover ligands are left out, and only a few sorts of loss were searched. A form that has given off a by-product is assumed not to return, though on a hydroxylated oxide it might, by taking a neighbouring OH's proton.", "the_inhibitor's_fate": {"H-covered Co": {"r²SCAN+rVV10": ["doesn't stay", "doesn't stay", "doesn't stay"], "rev-vdW-DF2": ["doesn't stay", "doesn't stay", "doesn't stay"], "optB88-vdW": ["doesn't stay", "doesn't stay", "doesn't stay"]}, "HfO₂": {"r²SCAN+rVV10": ["stays", "thins or decomposes", "thins or decomposes"], "rev-vdW-DF2": ["stays", "thins or decomposes", "thins or decomposes"], "optB88-vdW": ["stays", "thins or decomposes", "thins or decomposes"], "HSE06-D3(BJ)": ["stays", "thins or decomposes", "thins or decomposes"], "ωB97M-V": ["stays", "thins or decomposes", "thins or decomposes"]}}, "log10_of_the_precursor's_uptake_on_H-covered Co_over_that_on_HfO₂": {"without the inhibitor": {"r²SCAN+rVV10": ["-24.6 to -12.4", "-22.7 to -10.3", "-21.5 to -8.9"], "rev-vdW-DF2": ["-26.6 to -15.2", "-24.2 to -12.5", "-22.6 to -10.6"], "optB88-vdW": ["-25.5 to -14.3", "-23.4 to -11.8", "-22.0 to -10.1"], "spread": [2.8, 2.2, 1.7]}}, "at_400_C": {"the inhibitor": "By r²SCAN+rVV10, on H-covered Co the inhibitor doesn't stay, and on HfO₂ it thins or decomposes. On HfO₂ heat removes a better-held molecule of the layer in about 10^-2 s (C₃H₉OSi* + H* → C₃H₁₀OSi, +2.3 eV). What that leaves can differ from the calculated gap.", "without the inhibitor": "By r²SCAN+rVV10, on H-covered Co the precursor is taken up by reacting (MoO₂Cl₂ → MoO₂Cl* + Cl*), at under 10^-10 s⁻¹, or at about 10^-6 s⁻¹ if that product, which can fall back, is used up at once. On H-covered Co every H is taken to stay, but some may leave as H₂ at this temperature, and the uptake at the freed atoms, which is left out, could be far faster and so overturn any lead of the other face's. On HfO₂ the precursor is taken up by reacting (O–H* + MoO₂Cl₂ → O–MoO₂Cl* + HCl), at very roughly 10^4 s⁻¹. On HfO₂ the top is approximate, so the rate is rough. Its calculated uptake is at least tenfold faster on HfO₂ by all 3 methods."}}}